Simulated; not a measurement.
{"formula": "C2N3S3", "space_group": "P2_1/c", "property": "magnetic ground state among collinear orders", "method": {"name": "r²SCAN+rVV10", "program": "dft", "known_error": "On insulators without a U in our tests, it told rightly whether a magnet has a net moment or is an antiferromagnet in 124 of 135, missed measured ordered moments by 0.4 μB on average, and gave an order to 9 of 22 that really have none. Its competing phases and elements may have used any of our builds. Put on one zero, their energies agreed within 0.13 meV per atom in nine of ten, but about one magnetic run in fifty ended in another state."}, "notes": ["The moments are spins alone, and a site's is that within a sphere whose radius is about 0.4 of its atom's shortest bond.", "A label such as N1 counts that element's sites, in the structure's order."], "caution": "Some of these results are doubtful; see the notes after them.", "values": {"magnetic_order": "antiferromagnetic", "kind_of_order_is_decided_in_this_method": true, "net_moment_μB_per_formula_unit": 0.0, "site_moments_μB": {"N1": [0.03, -0.03], "N2": [0.27, -0.27], "S1": [0.04, -0.04], "S2": [0.04, -0.04], "S3": [0.03, -0.03]}, "list_of_orders": [{"order": "the ground state's order (spins opposed in all of the N2–N2 pairs at 3.57 Å, half at 3.88 Å, half at 6.16 Å and all at 7.48 Å)", "energy_meV_per_magnetic_atom": -64}, {"order": "spins opposed in all of the N2–N2 pairs at 3.57 Å, half at 3.88 Å, half at 6.16 Å and half at 7.48 Å", "energy_meV_per_magnetic_atom": -63}, {"order": "spins opposed in none of the N2–N2 pairs at 3.57 Å, none at 3.88 Å, none at 6.16 Å and all at 7.48 Å", "energy_meV_per_magnetic_atom": -1.8}, {"order": "parallel spins", "energy_meV_per_magnetic_atom": 0}]}, "structure": {"cell": {"a": 9.33, "b": 3.573, "c": 14.919, "beta": 104.67}, "sites": [["C", "4e", 0.1746, 0.2423, 0.0843], ["C", "4e", 0.3205, 0.1224, 0.6274], ["N", "4e", 0.1503, 0.1919, 0.9943], ["N", "4e", 0.187, 0.192, 0.7566], ["N", "4e", 0.4047, 0.0698, 0.5699], ["S", "4e", 0.0652, 0.1793, 0.1608], ["S", "4e", 0.3035, 0.1858, 0.4661], ["S", "4e", 0.3514, 0.062, 0.7459]], "relaxed_in": "r²SCAN+rVV10", "starting_structure": "a measured one from the Crystallography Open Database"}, "ground_state": {"method": "r²SCAN+rVV10", "program": "dft", "energy_above_hull_meV_per_atom": 438}, "notes_on_the_results": {"notes": ["By their coarse meshes of k-points, the list's energies can be several meV off.", "Its volume ends 6% smaller than in the measured structure from which it began. The calculation leaves out thermal and zero-point expansion.", "Spins are opposed in all of the N2–N2 pairs at 3.57 Å and in half at 3.88 Å. The spins form (012) layers 1.5 to 1.7 Å apart, two up and two down.", "This is the lowest state found from 19 collinear starts. The list's distances and energies, per magnetic atom, are from rougher runs with fewer k-points, on one structure close to the final one. With the two compared states relaxed and with the full k-points, this state lies 29 meV per magnetic atom below parallel spins. The list leaves out further states, from +1.1 up. In the list, the state at 0 is a metal. The atoms that count as magnetic here are 1/3 of the N.", "Where a spin is spread over several atoms, as here, the gap in r²SCAN+rVV10 was typically about half of HSE06's in our tests."]}}